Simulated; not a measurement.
{"formula": "Ba2AgF6", "space_group": "Cmce", "property": "refractive index and optical absorption", "method": {"name": "r²SCAN by independent particles, moved to HSE06's gap, without excitons, local fields, phonons or spin–orbit coupling", "program": "dft", "known_error": "We have no test on magnets, and in our tests on 54 other crystals with direct gaps over 1.2 eV, it missed the refractive index measured below the gap by 3% on average."}, "notes": ["The onsets share the error of HSE06's gap. We have no test on such magnets, and in our tests on 44 magnetic insulators of 3d metals HSE06 missed the measured gap by 0.7 eV on average.", "Coordinates of k are in the reciprocal axes of the conventional cell.", "The remaining notes are on the crystal's structure and ground state.", "r²SCAN can choose the wrong magnetic order, or give one to a crystal that really has none."], "caution": "Some of these results are doubtful; see the notes after them.", "values": {"refractive_index_at_long_wavelengths": 1.69, "electronic_permittivity": 2.86, "refractive_index_at_589_nm": 1.77, "refractive_index_at_589_nm_by_polarisation": {"along a": 1.7, "along b": 1.84, "along c": 1.77}, "birefringence_at_long_wavelengths": 0.06, "birefringence_at_589_nm": 0.143, "abbe_number": 6.1, "onset_of_direct_absorption_at_1_per_μm_eV": 2.88, "onset_above_band_gap_eV": 0.15, "onset_of_direct_absorption_at_10_per_μm_eV": 2.88, "direct_absorption_at_589_nm_per_μm": 0, "efficiency_of_an_ideal_solar_cell_0.5_μm_thick_by_direct_absorption_percent": 5.5}, "structure": {"cell": {"a": 15.765, "b": 6.094, "c": 6.123}, "sites": [["Ag", "4a", 0, 0, 0], ["Ba", "8d", 0.344, 0, 0], ["F", "8d", 0.1311, 0, 0], ["F", "8e", 0.25, 0.2481, 0.25], ["F", "8f", 0, 0.1829, 0.6422]], "relaxed_in": "r²SCAN", "starting_structure": "a guess, made by putting other elements into another crystal's structure, and relaxing or resizing it with learned potentials"}, "ground_state": {"method": "r²SCAN", "program": "dft", "energy_above_hull_meV_per_atom": 14, "magnetic_order": "ferromagnetic", "kind_of_order_is_decided_in_this_method": false}, "notes_on_the_results": {"notes": ["Every transition is moved up by 1.54 eV, which makes the least direct gap 2.88 eV, as in HSE06. The band gap in HSE06 is 2.73 eV, and without a phonon or the flip of a spin nothing is absorbed between the two.", "The transition across r²SCAN's least direct gap, at a point near k = (1, 0, 0.27), is weak: its Kane energy 2|p|²/m is 0.23 eV, as a mean over polarisations (0.00 along a, 0.00 along b and 0.70 along c). No transition at that point up to 3.0 eV higher has a mean Kane energy of 1 eV. But absorption is strong just above that gap, so the transition across the least direct gap doesn't describe the edge.", "Some polarisation reaches 1 per μm at 2.88 eV, and each has done so by 4.03 eV. But they don't all reach it at once until 4.91 eV. By axis, it is first reached at 4.03 eV along a, 2.88 eV along b and 2.88 eV along c.", "Up to 10 eV, the mean ε₂, smoothed, has peaks of 2.2 at 3.0 eV, 1.6 at 5.1 eV, 1.0 at 6.2 eV and 0.78 at 6.7 eV.", "Sunlight (AM1.5G) offers 3.7 mA/cm² above the band gap of 2.73 eV, of which a film 500 nm thick on a mirror, with no reflection at its front, absorbs 2.5 by direct transitions. With only the radiative loss of a perfect absorber with that gap, a film's efficiency would be 5.5%. That is as uncertain as the absorption near the edge.", "The shift exceeds the gap that it corrects, so the strength of the absorption near the edge is uncertain. Where that absorption is strong, the index is uncertain too, even at long wavelengths. In a magnet one shift for all transitions is crude, and those within an ion's own shell, which colour many such crystals, are missing.", "The remaining notes are on the crystal's structure and ground state.", "The magnetic order is undecided, since the lowest states are too close to rank with confidence.", "Without a U, the gap in r²SCAN of a compound with moments on an open d shell can be several times too narrow."]}, "run_times": {"this_property": ["HSE06 single point with band energies (18 atoms, 36 k-points, bands at 4 k-points, spin-polarised): 60 s on 16 vCPUs (AMD EPYC).", "r²SCAN single point with independent-particle optics, 2 runs (18 atoms, 288 k-points, spin-polarised): 52 s (1 k-point for the optics, 45 empty bands) and 15 min (81 empty bands) on 16 vCPUs (AMD EPYC).", "Together these used 4.4 vCPU-hours."]}}